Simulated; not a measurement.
{"material": "amorphous Mg₀.₇Ta₀.₃O₁.₄₅ on Ge", "family": "amorphous insulators on silicon, germanium and other cubic channels", "design": {"channel": "Ge", "host": "Mg", "guest": "Ta", "share": 0.3, "nitrogen": 0}, "what": "band alignment of amorphous Mg₀.₇Ta₀.₃O₁.₄₅ and Ge(001), as the mean of 10 stacks", "method": "A stack is periodic, with two abrupt interfaces on Ge(001), and has no native oxide, interlayer, hydrogen or fixed charge. The insulator has just enough extra anions to take the electrons of the faces' cut bonds. The insulator was melted and quenched between the faces by the learned potential PET-MAD, with every mass set to 25 u, under restraints that keep the channel whole, its back bonds free of anions, the anions apart and the film unpolarised. Then r²SCAN relaxed it for up to about eight steps at one k-point, with the channel's inner planes held, and lined up the two sides by the potentials at their atoms. The insulator's edges are medians over 6 cells of the glass alone, which PET-MAD quenched and r²SCAN relaxed. They are from PBE0 with 1/ε∞ of exact exchange, in one snapshot of PET-MAD's zero-point and 300 K vibrations. The channel's edges are HSE06's at r²SCAN's lattice, with the valence edge raised as spin–orbit coupling raises r²SCAN's. The code is our DFT code, but for the channel's lattice and spin–orbit shift and the glass's ε∞, which are VASP's. The optical permittivity is from r²SCAN in VASP.", "check_against_measurements": {"summary": "This method failed its check, against internal photoemission from one group on 12 channels and photoemission from seven groups on silicon. Between channels, a change in the insulator's conduction edge over the channel's valence edge was 0.68 eV off (root mean square), where 0.5 was allowed and predicting no change gives 0.70. A change of insulator was 0.69 eV off for electrons, against 0.64, and 0.87 for holes, against 0.92. Without silica, both were about twice as far off as predicting no change. Against internal photoemission, the conduction edges of insulators other than silica lay 0.5 eV too low on silicon, on average, and 0.5 eV too high on germanium. Barriers for holes were 0.7 eV too high on average, and Al₂O₃'s and HfO₂'s on silicon 0.9 to 2.3 eV too high. Nine of the alloy channels weren't compared, SiGe among them. The channel's gap, which the barrier for electrons subtracts, is unchecked, as are the density, the permittivity and the bonds.", "properties": {}}, "caveats": ["The potential feels no long-range field, and it sets where the ions near the interface end up, and so the interface's dipole. Melting eight pairs again in r²SCAN moved their mean barriers by up to 0.7 eV, and the standard errors leave that out.", "A stack has a gap if r²SCAN gives it over 0.3 eV at its one k-point. The others are averaged in, and the mean is unsound if they are the majority.", "By our own rule, a cell is partly crystallised if its cations' strongest Bragg peak is over half a perfect crystal's. Glassy ones have 0.15 to 0.4 of it, and some lie between.", "The hybrid's gaps of these glasses can miss those of real films by about 2 eV either way. Silica's is 9.9 eV against a measured 8.9 (Afanas'ev and Stesmans, 2000)."], "percent_of_stacks_with_a_gap": 90.0, "channel_gap_ev": 0.618, "values": {"electron_barrier_ev": 2.639, "hole_barrier_ev": 2.986, "insulator_gap_ev": 6.243, "density_g_cm3": 5.196, "optical_permittivity": 3.3}, "standard_errors_of_sampling": {"electron_barrier_ev": 0.099, "hole_barrier_ev": 0.103, "insulator_gap_ev": 0.028, "density_g_cm3": 0.051, "optical_permittivity": 0.031}, "standard_deviation_between_stacks_ev": 0.294, "with_the_glass_edges_from": {"r2scan": {"electron_barrier_ev": 2.05, "hole_barrier_ev": 1.564}, "hse06": {"electron_barrier_ev": 2.284, "hole_barrier_ev": 2.323}, "dielectric_dependent_pbe0_at_rest": {"electron_barrier_ev": 2.809, "hole_barrier_ev": 3.034}}, "partly_crystallised_but_counted_with_the_rest": {"stacks": "0 of 10", "cells_of_the_glass": "0 of 6"}, "definitions": "The barrier for holes is the channel's valence edge less the insulator's, and that for electrons is the insulator's conduction edge less the channel's. By our own rule, the glass's valence edge passes over one filled level for every 20 anions, which in oxides usually puts it 0.2 to 0.7 eV under the highest, and with nitrogen can put it further. Its conduction edge passes over up to as many empty levels that are spread over fewer than ten atoms.", "run_times": ["r²SCAN and HSE06 on the channel's crystal in our DFT code (8 atoms): 44 s on 16 vCPUs (Intel Xeon).", "melt, quench and vibrations of the glass with PET-MAD, 6 runs (115 atoms): 2,219 to 2,625 s each on 4 vCPUs (AMD EPYC).", "r²SCAN relaxation of the glass in our DFT code, 6 runs (115 atoms): 159 to 523 s each on 16 vCPUs (AMD EPYC).", "levels of the glass in our DFT code, once with HSE06 and twice with dielectric-dependent PBE0, 6 runs (115 atoms): 299 to 588 s each on 16 vCPUs (AMD EPYC).", "melt and quench of the insulator on the channel with PET-MAD, 10 runs (251 atoms): 782 to 1,534 s each on 16 vCPUs (AMD EPYC, Intel Xeon).", "r²SCAN relaxation of the stack in our DFT code, 10 runs (251 atoms): 276 to 658 s each on 16 vCPUs (AMD EPYC, Intel Xeon)."]}